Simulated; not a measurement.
{"material": "amorphous Hf₀.₅Si₀.₅O₁.₂₂N₀.₅₂ on Si", "family": "amorphous insulators on silicon, germanium and other cubic channels", "design": {"channel": "Si", "host": "Si", "guest": "Hf", "share": 0.5, "nitrogen": 0.3}, "what": "one periodic stack of amorphous Hf₀.₅Si₀.₅O₁.₂₂N₀.₅₂ and Si(001), with two interfaces", "formula": "Hf23N28O66Si111", "method": "A stack is periodic, with two abrupt interfaces on Si(001), and has no native oxide, interlayer, hydrogen or fixed charge. The insulator has just enough extra anions to take the electrons of the faces' cut bonds. The insulator was melted and quenched between the faces by the learned potential PET-MAD, with every mass set to 25 u, under restraints that keep the channel whole, its back bonds free of anions, the anions apart and the film unpolarised. Then r²SCAN relaxed it for up to about eight steps at one k-point, with the channel's inner planes held, and lined up the two sides by the potentials at their atoms. The insulator's edges are medians over 6 cells of the glass alone, which PET-MAD quenched and r²SCAN relaxed. They are from PBE0 with 1/ε∞ of exact exchange, in one snapshot of PET-MAD's zero-point and 300 K vibrations. The channel's edges are HSE06's at r²SCAN's lattice, with the valence edge raised as spin–orbit coupling raises r²SCAN's. The code is our DFT code, but for the channel's lattice and spin–orbit shift and the glass's ε∞, which are VASP's.", "check_against_measurements": {"summary": "This method failed its check, against internal photoemission from one group on 12 channels and photoemission from seven groups on silicon. Between channels, a change in the insulator's conduction edge over the channel's valence edge was 0.68 eV off (root mean square), where 0.5 was allowed and predicting no change gives 0.70. A change of insulator was 0.69 eV off for electrons, against 0.64, and 0.87 for holes, against 0.92. Without silica, both were about twice as far off as predicting no change. Against internal photoemission, the conduction edges of insulators other than silica lay 0.5 eV too low on silicon, on average, and 0.5 eV too high on germanium. Barriers for holes were 0.7 eV too high on average, and Al₂O₃'s and HfO₂'s on silicon 0.9 to 2.3 eV too high. Nine of the alloy channels weren't compared, SiGe among them. The channel's gap, which the barrier for electrons subtracts, is unchecked, as are the density, the permittivity and the bonds.", "properties": {}}, "caveats": ["The potential feels no long-range field, and it sets where the ions near the interface end up, and so the interface's dipole. Melting eight pairs again in r²SCAN moved their mean barriers by up to 0.7 eV, and the standard errors leave that out.", "A stack has a gap if r²SCAN gives it over 0.3 eV at its one k-point. The others are averaged in, and the mean is unsound if they are the majority.", "By our own rule, a cell is partly crystallised if its cations' strongest Bragg peak is over half a perfect crystal's. Glassy ones have 0.15 to 0.4 of it, and some lie between.", "The hybrid's gaps of these glasses can miss those of real films by about 2 eV either way. Silica's is 9.9 eV against a measured 8.9 (Afanas'ev and Stesmans, 2000)."], "against_photoemission": "This very pair wasn't compared. In the check's Si₀.₅₇Hf₀.₄₃O₁.₂₆N₀.₄₉ on Si, the insulator's conduction edge over the channel's valence edge is 0.38 eV above one group's measured value, and the barrier for holes is 0.60 eV above one group's measured value. Nitrogen moves the valence edge, and this design may miss by another amount.", "this_stack": {"electron_barrier_ev": 1.254, "hole_barrier_ev": 3.118, "r2scan_gap_at_one_k_point_ev": 1.169}, "mean_of_all_stacks": {"electron_barrier_ev": 1.507, "hole_barrier_ev": 2.865, "percent_with_a_gap": 80.0}, "partly_crystallised": false, "strongest_bragg_peak_of_the_cations": 0.196, "mean_atom_of_the_channel_faces": {"bonds_to_insulator_anions": 2.0, "bonds_to_insulator_cations": 0.125, "bonds_along_the_face": 0.0, "share_with_under_four_bonds": 0.0}, "largest_force_left_ev_angstrom": 0.113, "quench_ps": 13.8, "structure_from_learned_potential": {"lattice_angstrom": [[10.88, 0.0, 0.0], [0.0, 10.88, 0.0], [0.0, 0.0, 31.74]], "sites_fractional": [["Si", 0.9755, 0.9835, 0.431], ["Si", 0.2864, 0.26, 0.4334], ["Si", 0.9787, 0.4657, 0.4338], ["Si", 0.2552, 0.7641, 0.4152], ["Si", 0.4776, 0.9519, 0.4381], ["Si", 0.7599, 0.2699, 0.429], ["Si", 0.4611, 0.4863, 0.4281], ["Si", 0.7777, 0.7645, 0.4352], ["Si", 0.1297, 0.3644, 0.3909], ["Si", 0.3864, 0.1143, 0.391], ["Si", 0.1124, 0.8853, 0.3826], ["Si", 0.362, 0.6134, 0.3788], ["Si", 0.6216, 0.3863, 0.3874], ["Si", 0.8694, 0.1262, 0.3878], ["Si", 0.6275, 0.8648, 0.3916], ["Si", 0.8812, 0.6217, 0.3904], ["Si", 0.0012, 0.2463, 0.345], ["Si", 0.2528, 0.0048, 0.3439], ["Si", 0.9976, 0.746, 0.3431], ["Si", 0.2367, 0.4879, 0.3409], ["Si", 0.5025, 0.2485, 0.3453], ["Si", 0.7453, 0.9963, 0.3455], ["Si", 0.5017, 0.7463, 0.3441], ["Si", 0.7516, 0.5046, 0.3443], ["Si", 0.125, 0.125, 0.2999], ["Si", 0.375, 0.375, 0.2999], ["Si", 0.125, 0.625, 0.2999], ["Si", 0.375, 0.875, 0.2999], ["Si", 0.625, 0.125, 0.2999], ["Si", 0.875, 0.375, 0.2999], ["Si", 0.625, 0.625, 0.2999], ["Si", 0.875, 0.875, 0.2999], ["Si", 0.0, 0.0, 0.2571], ["Si", 0.25, 0.25, 0.2571], ["Si", 0.0, 0.5, 0.2571], ["Si", 0.25, 0.75, 0.2571], ["Si", 0.5, 0.0, 0.2571], ["Si", 0.75, 0.25, 0.2571], ["Si", 0.5, 0.5, 0.2571], ["Si", 0.75, 0.75, 0.2571], ["Si", 0.125, 0.375, 0.2142], ["Si", 0.375, 0.125, 0.2142], ["Si", 0.125, 0.875, 0.2142], ["Si", 0.375, 0.625, 0.2142], ["Si", 0.625, 0.375, 0.2142], ["Si", 0.875, 0.125, 0.2142], ["Si", 0.625, 0.875, 0.2142], ["Si", 0.875, 0.625, 0.2142], ["Si", 0.0, 0.25, 0.1714], ["Si", 0.25, 0.0, 0.1714], ["Si", 0.0, 0.75, 0.1714], ["Si", 0.25, 0.5, 0.1714], ["Si", 0.5, 0.25, 0.1714], ["Si", 0.75, 0.0, 0.1714], ["Si", 0.5, 0.75, 0.1714], ["Si", 0.75, 0.5, 0.1714], ["Si", 0.125, 0.125, 0.1285], ["Si", 0.375, 0.375, 0.1285], ["Si", 0.125, 0.625, 0.1285], ["Si", 0.375, 0.875, 0.1285], ["Si", 0.625, 0.125, 0.1285], ["Si", 0.875, 0.375, 0.1285], ["Si", 0.625, 0.625, 0.1285], ["Si", 0.875, 0.875, 0.1285], ["Si", 0.9936, 0.0081, 0.0871], ["Si", 0.2513, 0.2479, 0.084], ["Si", 0.997, 0.499, 0.0826], ["Si", 0.2456, 0.7526, 0.0872], ["Si", 0.5007, 0.9977, 0.0828], ["Si", 0.7531, 0.2473, 0.0843], ["Si", 0.4994, 0.5014, 0.0883], ["Si", 0.744, 0.7501, 0.0848], ["Si", 0.1309, 0.3768, 0.0395], ["Si", 0.37, 0.1151, 0.039], ["Si", 0.1141, 0.8779, 0.0476], ["Si", 0.3688, 0.6219, 0.0476], ["Si", 0.6213, 0.3755, 0.0467], ["Si", 0.877, 0.1247, 0.0383], ["Si", 0.6256, 0.8732, 0.0376], ["Si", 0.851, 0.6128, 0.0412], ["Si", 0.0333, 0.2279, 0.9978], ["Si", 0.2195, 0.0012, 0.9976], ["Si", 0.9687, 0.7628, 0.0101], ["Si", 0.2817, 0.4826, 0.9975], ["Si", 0.4847, 0.2697, 0.0047], ["Si", 0.779, 0.9731, 0.9941], ["Si", 0.5035, 0.7221, 0.0025], ["Si", 0.7045, 0.5038, 0.9944], ["N", 0.5725, 0.2281, 0.9635], ["Hf", 0.9471, 0.2421, 0.5776], ["O", 0.9625, 0.975, 0.7984], ["O", 0.8259, 0.7392, 0.5882], ["O", 0.0676, 0.1868, 0.6174], ["N", 0.4201, 0.9723, 0.5695], ["Hf", 0.2679, 0.7158, 0.7345], ["Si", 0.2658, 0.9479, 0.5614], ["O", 0.809, 0.4636, 0.7797], ["N", 0.5815, 0.5987, 0.9795], ["N", 0.9523, 0.4305, 0.5646], ["N", 0.6406, 0.6401, 0.8139], ["N", 0.2086, 0.6339, 0.538], ["O", 0.6432, 0.4362, 0.4888], ["O", 0.5618, 0.4119, 0.7998], ["O", 0.2391, 0.9149, 0.9548], ["Hf", 0.3517, 0.7312, 0.4966], ["O", 0.9019, 0.7085, 0.8452], ["N", 0.7309, 0.0283, 0.9456], ["Si", 0.5425, 0.2337, 0.6747], ["N", 0.654, 0.9308, 0.5702], ["Hf", 0.4863, 0.7653, 0.801], ["Si", 0.1222, 0.1241, 0.5045], ["O", 0.865, 0.1758, 0.6751], ["Si", 0.007, 0.6363, 0.8725], ["N", 0.65, 0.5752, 0.7244], ["O", 0.0472, 0.377, 0.6755], ["O", 0.8456, 0.9758, 0.7243], ["O", 0.3868, 0.5583, 0.724], ["O", 0.4648, 0.311, 0.6408], ["O", 0.5752, 0.5332, 0.6494], ["N", 0.9729, 0.0396, 0.8974], ["O", 0.4603, 0.2158, 0.7194], ["O", 0.1259, 0.6149, 0.8424], ["O", 0.1588, 0.8691, 0.8283], ["Hf", 0.5103, 0.6841, 0.6911], ["O", 0.0473, 0.9886, 0.6746], ["Hf", 0.5043, 0.4353, 0.5961], ["Si", 0.9085, 0.9275, 0.6791], ["O", 0.13, 0.1166, 0.985], ["N", 0.401, 0.3551, 0.4539], ["Si", 0.2177, 0.7329, 0.8398], ["O", 0.9619, 0.514, 0.897], ["Hf", 0.8398, 0.5592, 0.5939], ["N", 0.622, 0.1152, 0.6566], ["Si", 0.975, 0.5026, 0.6705], ["N", 0.2692, 0.7265, 0.6706], ["O", 0.9993, 0.3028, 0.838], ["O", 0.782, 0.6544, 0.9157], ["Hf", 0.4321, 0.8723, 0.9024], ["O", 0.0061, 0.7515, 0.5102], ["O", 0.5557, 0.8053, 0.65], ["N", 0.3693, 0.8386, 0.442], ["N", 0.821, 0.9587, 0.6348], ["O", 0.5771, 0.1395, 0.8903], ["Si", 0.7394, 0.5918, 0.7692], ["O", 0.9322, 0.783, 0.6895], ["O", 0.4144, 0.7572, 0.959], ["Hf", 0.226, 0.9226, 0.6625], ["Hf", 0.051, 0.1965, 0.6786], ["Hf", 0.833, 0.3172, 0.818], ["N", 0.8717, 0.8792, 0.4545], ["N", 0.5166, 0.459, 0.8836], ["O", 0.4824, 0.9883, 0.9462], ["Hf", 0.7228, 0.7475, 0.8678], ["O", 0.3878, 0.3768, 0.9871], ["O", 0.1875, 0.0715, 0.5473], ["Si", 0.8961, 0.065, 0.7615], ["Si", 0.9506, 0.8904, 0.5024], ["O", 0.5322, 0.2967, 0.5571], ["Hf", 0.1922, 0.6762, 0.6142], ["Hf", 0.6124, 0.6002, 0.5111], ["Si", 0.0521, 0.3941, 0.5234], ["O", 0.2851, 0.1107, 0.7779], ["O", 0.6275, 0.3487, 0.6986], ["N", 0.2778, 0.5582, 0.95], ["Hf", 0.1997, 0.7305, 0.9453], ["O", 0.6825, 0.2032, 0.467], ["Si", 0.807, 0.0498, 0.898], ["O", 0.6652, 0.5316, 0.5705], ["Hf", 0.5297, 0.9682, 0.625], ["Si", 0.9614, 0.7043, 0.7323], ["Si", 0.6058, 0.4921, 0.8409], ["Si", 0.7968, 0.8874, 0.5847], ["Hf", 0.4796, 0.4117, 0.7444], ["O", 0.1911, 0.6846, 0.4576], ["N", 0.8027, 0.2075, 0.8828], ["O", 0.2253, 0.174, 0.7008], ["N", 0.7802, 0.9216, 0.867], ["Si", 0.1008, 0.6441, 0.498], ["O", 0.2243, 0.1794, 0.4716], ["O", 0.463, 0.9015, 0.841], ["N", 0.4574, 0.7876, 0.7415], ["O", 0.0293, 0.5934, 0.6319], ["O", 0.2628, 0.8686, 0.5184], ["N", 0.0382, 0.5047, 0.4839], ["Si", 0.7718, 0.1137, 0.6412], ["O", 0.786, 0.1833, 0.5959], ["O", 0.0867, 0.7438, 0.7559], ["Hf", 0.5464, 0.293, 0.4958], ["O", 0.5471, 0.7301, 0.8931], ["O", 0.7308, 0.6925, 0.4778], ["Si", 0.8118, 0.5092, 0.9085], ["N", 0.042, 0.0054, 0.4808], ["O", 0.8824, 0.8647, 0.985], ["O", 0.313, 0.5191, 0.6026], ["N", 0.7527, 0.4286, 0.9488], ["O", 0.0302, 0.1199, 0.7462], ["O", 0.8931, 0.9349, 0.547], ["O", 0.062, 0.685, 0.9802], ["O", 0.0551, 0.7562, 0.9], ["O", 0.9892, 0.5669, 0.716], ["Si", 0.314, 0.2058, 0.7392], ["O", 0.5131, 0.7679, 0.526], ["O", 0.8695, 0.3656, 0.4443], ["Hf", 0.6406, 0.313, 0.9072], ["O", 0.8391, 0.7021, 0.762], ["N", 0.8214, 0.4908, 0.6556], ["Si", 0.5341, 0.9216, 0.5368], ["O", 0.2016, 0.3899, 0.5376], ["N", 0.7456, 0.4443, 0.8626], ["O", 0.3749, 0.0106, 0.6552], ["O", 0.5258, 0.9829, 0.4879], ["O", 0.3177, 0.3424, 0.7593], ["O", 0.4305, 0.5124, 0.5376], ["Hf", 0.9707, 0.898, 0.8571], ["Hf", 0.462, 0.5786, 0.9291], ["Hf", 0.1519, 0.9921, 0.7734], ["N", 0.0229, 0.2399, 0.5176], ["N", 0.1967, 0.8609, 0.6011], ["O", 0.3162, 0.6923, 0.8037], ["Hf", 0.9857, 0.2244, 0.8947], ["O", 0.9996, 0.2875, 0.9524], ["O", 0.8078, 0.1663, 0.7817], ["Si", 0.285, 0.5048, 0.5512], ["Si", 0.6856, 0.4843, 0.6813], ["Si", 0.5841, 0.092, 0.9388], ["O", 0.4782, 0.5999, 0.4638], ["O", 0.2357, 0.9041, 0.7295], ["O", 0.2921, 0.7484, 0.8848]]}, "structure_after_r2scan": {"lattice_angstrom": [[10.88, 0.0, 0.0], [0.0, 10.88, 0.0], [0.0, 0.0, 31.74]], "sites_fractional": [["Si", 0.9794, 0.99, 0.4296], ["Si", 0.2908, 0.2641, 0.4331], ["Si", 0.9828, 0.4693, 0.4326], ["Si", 0.2574, 0.7696, 0.4138], ["Si", 0.4814, 0.9572, 0.4363], ["Si", 0.7634, 0.2751, 0.4277], ["Si", 0.4648, 0.491, 0.4276], ["Si", 0.7828, 0.7688, 0.4342], ["Si", 0.1332, 0.3671, 0.3909], ["Si", 0.388, 0.1186, 0.3905], ["Si", 0.1142, 0.8902, 0.3818], ["Si", 0.3633, 0.6168, 0.3785], ["Si", 0.6238, 0.391, 0.3871], ["Si", 0.8711, 0.1302, 0.387], ["Si", 0.6308, 0.8675, 0.3912], ["Si", 0.8849, 0.625, 0.3901], ["Si", 0.0037, 0.249, 0.3444], ["Si", 0.2557, 0.0075, 0.3432], ["Si", 0.9999, 0.7487, 0.3426], ["Si", 0.239, 0.4901, 0.3407], ["Si", 0.5046, 0.2515, 0.3449], ["Si", 0.7477, 0.9979, 0.3448], ["Si", 0.5038, 0.7486, 0.3437], ["Si", 0.7543, 0.5068, 0.3438], ["Si", 0.125, 0.125, 0.2999], ["Si", 0.375, 0.375, 0.2999], ["Si", 0.125, 0.625, 0.2999], ["Si", 0.375, 0.875, 0.2999], ["Si", 0.625, 0.125, 0.2999], ["Si", 0.875, 0.375, 0.2999], ["Si", 0.625, 0.625, 0.2999], ["Si", 0.875, 0.875, 0.2999], ["Si", 0.0, 0.0, 0.2571], ["Si", 0.25, 0.25, 0.2571], ["Si", 0.0, 0.5, 0.2571], ["Si", 0.25, 0.75, 0.2571], ["Si", 0.5, 0.0, 0.2571], ["Si", 0.75, 0.25, 0.2571], ["Si", 0.5, 0.5, 0.2571], ["Si", 0.75, 0.75, 0.2571], ["Si", 0.125, 0.375, 0.2142], ["Si", 0.375, 0.125, 0.2142], ["Si", 0.125, 0.875, 0.2142], ["Si", 0.375, 0.625, 0.2142], ["Si", 0.625, 0.375, 0.2142], ["Si", 0.875, 0.125, 0.2142], ["Si", 0.625, 0.875, 0.2142], ["Si", 0.875, 0.625, 0.2142], ["Si", 0.0, 0.25, 0.1714], ["Si", 0.25, 0.0, 0.1714], ["Si", 0.0, 0.75, 0.1714], ["Si", 0.25, 0.5, 0.1714], ["Si", 0.5, 0.25, 0.1714], ["Si", 0.75, 0.0, 0.1714], ["Si", 0.5, 0.75, 0.1714], ["Si", 0.75, 0.5, 0.1714], ["Si", 0.125, 0.125, 0.1285], ["Si", 0.375, 0.375, 0.1285], ["Si", 0.125, 0.625, 0.1285], ["Si", 0.375, 0.875, 0.1285], ["Si", 0.625, 0.125, 0.1285], ["Si", 0.875, 0.375, 0.1285], ["Si", 0.625, 0.625, 0.1285], ["Si", 0.875, 0.875, 0.1285], ["Si", 0.9978, 0.0057, 0.0858], ["Si", 0.2501, 0.2498, 0.0837], ["Si", 0.9948, 0.5013, 0.0828], ["Si", 0.2452, 0.7538, 0.0868], ["Si", 0.4998, 0.9997, 0.0825], ["Si", 0.752, 0.2493, 0.0843], ["Si", 0.4992, 0.5024, 0.0884], ["Si", 0.7429, 0.7525, 0.0848], ["Si", 0.1297, 0.3817, 0.0394], ["Si", 0.3711, 0.1197, 0.038], ["Si", 0.1204, 0.8773, 0.0436], ["Si", 0.3698, 0.6251, 0.0476], ["Si", 0.6212, 0.3788, 0.0457], ["Si", 0.8795, 0.1278, 0.039], ["Si", 0.6276, 0.879, 0.0368], ["Si", 0.85, 0.6169, 0.0408], ["Si", 0.0327, 0.2319, 0.9983], ["Si", 0.2239, 0.01, 0.9939], ["Si", 0.9673, 0.7651, 0.0082], ["Si", 0.2806, 0.4893, 0.9976], ["Si", 0.4816, 0.2772, 0.0034], ["Si", 0.7848, 0.9805, 0.9941], ["Si", 0.5031, 0.7279, 0.003], ["Si", 0.6997, 0.511, 0.9935], ["N", 0.5637, 0.2405, 0.9601], ["Hf", 0.9531, 0.2534, 0.5764], ["O", 0.9652, 0.9885, 0.798], ["O", 0.8314, 0.7507, 0.5881], ["O", 0.0756, 0.2055, 0.6167], ["N", 0.4255, 0.9813, 0.5682], ["Hf", 0.2693, 0.7249, 0.735], ["Si", 0.2714, 0.9557, 0.5605], ["O", 0.812, 0.4829, 0.7799], ["N", 0.5762, 0.6049, 0.9777], ["N", 0.9573, 0.4412, 0.5639], ["N", 0.64, 0.6573, 0.8139], ["N", 0.2128, 0.6436, 0.5366], ["O", 0.6455, 0.441, 0.489], ["O", 0.5636, 0.4276, 0.7992], ["O", 0.2496, 0.9346, 0.9479], ["Hf", 0.3565, 0.7399, 0.4948], ["O", 0.8975, 0.7232, 0.8462], ["N", 0.7398, 0.0461, 0.9465], ["Si", 0.547, 0.248, 0.6741], ["N", 0.6575, 0.9396, 0.5693], ["Hf", 0.4827, 0.7852, 0.8035], ["Si", 0.1266, 0.1312, 0.5039], ["O", 0.8713, 0.1891, 0.6732], ["Si", 0.004, 0.652, 0.8732], ["N", 0.6495, 0.5892, 0.7248], ["O", 0.0458, 0.3905, 0.6783], ["O", 0.8519, 0.9932, 0.7228], ["O", 0.3858, 0.5679, 0.7243], ["O", 0.4687, 0.3258, 0.6407], ["O", 0.5766, 0.5486, 0.6495], ["N", 0.9731, 0.0571, 0.8956], ["O", 0.4657, 0.2274, 0.7187], ["O", 0.1212, 0.628, 0.8424], ["O", 0.1604, 0.8797, 0.8295], ["Hf", 0.5075, 0.6988, 0.6911], ["O", 0.0528, 0.0017, 0.6716], ["Hf", 0.5112, 0.4458, 0.5948], ["Si", 0.9134, 0.9436, 0.6776], ["O", 0.1293, 0.1224, 0.9826], ["N", 0.4062, 0.3598, 0.4531], ["Si", 0.2169, 0.743, 0.8419], ["O", 0.9585, 0.5304, 0.8978], ["Hf", 0.8464, 0.5713, 0.5936], ["N", 0.6268, 0.1303, 0.6552], ["Si", 0.9767, 0.5174, 0.6717], ["N", 0.2796, 0.7358, 0.6707], ["O", 0.0047, 0.3234, 0.8385], ["O", 0.7749, 0.6678, 0.9165], ["Hf", 0.4165, 0.8924, 0.9052], ["O", 0.0106, 0.76, 0.5095], ["O", 0.5595, 0.8225, 0.6519], ["N", 0.373, 0.8434, 0.4402], ["N", 0.8247, 0.9727, 0.6334], ["O", 0.5935, 0.1429, 0.8894], ["Si", 0.7388, 0.6091, 0.7694], ["O", 0.9346, 0.7988, 0.6884], ["O", 0.4107, 0.7694, 0.9611], ["Hf", 0.2327, 0.9332, 0.6616], ["Hf", 0.0576, 0.2105, 0.6775], ["Hf", 0.8403, 0.3352, 0.8182], ["N", 0.8771, 0.8845, 0.4531], ["N", 0.5182, 0.4762, 0.8829], ["O", 0.4944, 0.9954, 0.9472], ["Hf", 0.7191, 0.7642, 0.8692], ["O", 0.381, 0.38, 0.9866], ["O", 0.1878, 0.0765, 0.5473], ["Si", 0.9042, 0.0796, 0.7608], ["Si", 0.9547, 0.8985, 0.5009], ["O", 0.5382, 0.3069, 0.5568], ["Hf", 0.1989, 0.6841, 0.6149], ["Hf", 0.6174, 0.6063, 0.5102], ["Si", 0.0584, 0.4038, 0.5226], ["O", 0.2895, 0.1147, 0.7755], ["O", 0.6315, 0.363, 0.6982], ["N", 0.2756, 0.5687, 0.9505], ["Hf", 0.1974, 0.7395, 0.9482], ["O", 0.6887, 0.2083, 0.4665], ["Si", 0.8058, 0.0682, 0.8968], ["O", 0.6729, 0.5397, 0.5707], ["Hf", 0.5359, 0.9814, 0.6236], ["Si", 0.9617, 0.7235, 0.7321], ["Si", 0.6075, 0.5087, 0.8403], ["Si", 0.8013, 0.8986, 0.5836], ["Hf", 0.4821, 0.4236, 0.7439], ["O", 0.1945, 0.6928, 0.4565], ["N", 0.807, 0.2268, 0.881], ["O", 0.2326, 0.1908, 0.6988], ["N", 0.7792, 0.9374, 0.8668], ["Si", 0.1048, 0.6524, 0.4967], ["O", 0.2335, 0.1846, 0.4727], ["O", 0.4372, 0.9192, 0.8428], ["N", 0.4539, 0.7976, 0.7433], ["O", 0.0341, 0.6029, 0.6323], ["O", 0.2707, 0.8776, 0.5173], ["N", 0.0426, 0.5125, 0.4827], ["Si", 0.7765, 0.1283, 0.6398], ["O", 0.7908, 0.1965, 0.5943], ["O", 0.0855, 0.7681, 0.756], ["Hf", 0.5518, 0.2953, 0.495], ["O", 0.5397, 0.7519, 0.8917], ["O", 0.7364, 0.698, 0.4774], ["Si", 0.8083, 0.5235, 0.9086], ["N", 0.0455, 0.0141, 0.4796], ["O", 0.8846, 0.8704, 0.9832], ["O", 0.3167, 0.5314, 0.6024], ["N", 0.7495, 0.4385, 0.9477], ["O", 0.0402, 0.1271, 0.7447], ["O", 0.8969, 0.9442, 0.5456], ["O", 0.0501, 0.6836, 0.9757], ["O", 0.0548, 0.7719, 0.9001], ["O", 0.9956, 0.5866, 0.7162], ["Si", 0.3191, 0.2149, 0.7386], ["O", 0.5173, 0.775, 0.5251], ["O", 0.8731, 0.3701, 0.4437], ["Hf", 0.6409, 0.3249, 0.9058], ["O", 0.8375, 0.7204, 0.7607], ["N", 0.8239, 0.5074, 0.6561], ["Si", 0.5379, 0.9286, 0.5354], ["O", 0.207, 0.4008, 0.5378], ["N", 0.7465, 0.4607, 0.8618], ["O", 0.3786, 0.0233, 0.6526], ["O", 0.5287, 0.9884, 0.4864], ["O", 0.3237, 0.3496, 0.7601], ["O", 0.4352, 0.5231, 0.5381], ["Hf", 0.9709, 0.9124, 0.8575], ["Hf", 0.4571, 0.5975, 0.9269], ["Hf", 0.155, 0.9958, 0.7733], ["N", 0.0297, 0.2497, 0.5169], ["N", 0.2055, 0.8666, 0.6006], ["O", 0.3163, 0.704, 0.8055], ["Hf", 0.9902, 0.2411, 0.895], ["O", 0.9943, 0.2957, 0.9537], ["O", 0.8201, 0.1857, 0.7802], ["Si", 0.2893, 0.5166, 0.5509], ["Si", 0.687, 0.5009, 0.6816], ["Si", 0.5918, 0.1021, 0.9387], ["O", 0.4837, 0.6042, 0.4635], ["O", 0.2389, 0.9139, 0.7277], ["O", 0.2896, 0.7491, 0.8873]]}, "definitions": "The barrier for holes is the channel's valence edge less the insulator's, and that for electrons is the insulator's conduction edge less the channel's. By our own rule, the glass's valence edge passes over one filled level for every 20 anions, which in oxides usually puts it 0.2 to 0.7 eV under the highest, and with nitrogen can put it further. Its conduction edge passes over up to as many empty levels that are spread over fewer than ten atoms.", "run_times": ["r²SCAN and HSE06 on the channel's crystal in our DFT code (8 atoms): 26 s on 16 vCPUs (Intel Xeon).", "melt, quench and vibrations of the glass with PET-MAD, 6 runs (115 atoms): 854 to 1,051 s each on 4 vCPUs (Intel Xeon).", "r²SCAN relaxation of the glass in our DFT code, 6 runs (115 atoms): 236 to 653 s each on 16 vCPUs (AMD EPYC, Intel Xeon).", "levels of the glass in our DFT code, once with HSE06 and twice with dielectric-dependent PBE0, 6 runs (115 atoms): 371 to 862 s each on 16 vCPUs (AMD EPYC, Intel Xeon).", "melt and quench of the insulator on the channel with PET-MAD, 10 runs (228 atoms): 1,115 to 1,429 s each on 16 vCPUs (AMD EPYC).", "r²SCAN relaxation of the stack in our DFT code, 10 runs (228 atoms): 126 to 546 s each on 16 vCPUs (AMD EPYC, Intel Xeon)."]}